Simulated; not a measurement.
{"formula": "SrCa4S5", "space_group": "C2/m", "property": "electric field gradients and quadrupole couplings", "method": {"name": "r²SCAN", "program": "dft", "known_error": "In our tests on 74 crystals, 83 quadrupole couplings of various elements lay typically 10% from the measured ones, and within 25% four times in five, though small ones can be far off."}, "notes": ["The gradients are for atoms at rest. Vzz is the tensor's principal value of largest size. A coupling is the size of eQVzz/h, for the isotope's tabulated quadrupole moment Q (Stone, IAEA, INDC(NDS)-0833, 2021). A site's number counts its element's sites in the structure's order.", "The remaining notes are on the crystal's structure and ground state.", "The gap in r²SCAN is typically 20 to 30% too narrow, by our tests."], "caution": "Some of these results are doubtful; see the notes after them.", "structure": {"cell": {"a": 13.527, "b": 4.077, "c": 9.996, "beta": 119.49}, "sites": [["Sr", "2a", 0, 0, 0], ["Ca", "4i", 0.2001, 0, 0.7967], ["Ca", "4i", 0.4008, 0, 0.5986], ["S", "2c", 0, 0, 0.5], ["S", "4i", 0.203, 0, 0.3069], ["S", "4i", 0.3954, 0, 0.1051]], "relaxed_in": "r²SCAN", "starting_structure": "a calculated one from the Alexandria database"}, "values": {"sites": {"Sr": {"Vzz_1e21_V_per_m2": 0.96, "asymmetry": 0.42, "isotope": "87Sr", "quadrupole_coupling_size_MHz": 7.08, "highest_NQR_line_MHz": 1.16}, "Ca1": {"Vzz_1e21_V_per_m2": 0.49, "asymmetry": 0.34, "isotope": "43Ca", "quadrupole_coupling_size_MHz": 0.479, "highest_NQR_line_MHz": 0.101}, "Ca2": {"Vzz_1e21_V_per_m2": -0.37, "asymmetry": 0.35, "isotope": "43Ca", "quadrupole_coupling_size_MHz": 0.367, "highest_NQR_line_MHz": 0.078}, "S1": {"Vzz_1e21_V_per_m2": 0.102, "asymmetry": 0.93, "Vzz_axis": "along b", "isotope": "33S", "quadrupole_coupling_size_MHz": 0.171, "highest_NQR_line_MHz": 0.097}, "S2": {"Vzz_1e21_V_per_m2": -0.96, "asymmetry": 0.43, "Vzz_axis": "along its bonds to Ca and Sr", "isotope": "33S", "quadrupole_coupling_size_MHz": 1.61, "highest_NQR_line_MHz": 0.83}, "S3": {"Vzz_1e21_V_per_m2": 1.04, "asymmetry": 0.38, "Vzz_axis": "towards a neighbouring Ca", "isotope": "33S", "quadrupole_coupling_size_MHz": 1.74, "highest_NQR_line_MHz": 0.891}}}, "ground_state": {"method": "r²SCAN", "program": "dft", "energy_above_hull_meV_per_atom": 11, "magnetic_order": "none"}, "notes_on_the_results": {"notes": ["By Löwdin's projections, S1's p orbital along the axis of Vzz holds 1.66 electrons, and the two across it 1.66 each on average; S2's p orbital along the axis of Vzz holds 1.66 electrons, and the two across it 1.65 each on average; S3's p orbital along the axis of Vzz holds 1.64 electrons, and the two across it 1.65 each on average. These counts move charge from anions to cations, so they compare only between sites with like neighbours, and to about 0.03 electron. In our tests an imbalance of under 0.2 electron followed the gradient poorly.", "Where the asymmetry is near 1, Vzz's sign and axis say little."]}, "run_times": {"this_property": ["r²SCAN single point with electric field gradients (10 atoms, 180 k-points): 14 s on 4 vCPUs (AMD EPYC).", "r²SCAN single point (10 atoms, 180 k-points): 22 s on 4 vCPUs (AMD EPYC).", "Together these used 2.4 vCPU-minutes."]}}